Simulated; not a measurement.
{"formula": "Y3ScTe6", "space_group": "R-3", "property": "band gap", "method": {"name": "HSE06, without phonons or spin–orbit coupling, but for the values that name the coupling", "program": "dft", "known_error": "In our tests on 150 semiconductors to which it gave 1 to 4 eV, HSE06 missed the measured gap by 0.3 eV on average, and was up to about 1 eV too narrow in ionic ones."}, "notes": ["HSE06's band edges were sought on its k-mesh, at points where the ground state's bands lie at or near their edges, and where its own levels pointed to a narrower gap. So a place that symmetry doesn't fix is usually taken from those bands, and is only rough.", "The change that spin–orbit coupling makes to the gap is from HSE06 made self-consistent with it.", "HSE06's band edges weren't searched for again with the coupling, so its gap with that may really be narrower.", "In our tests on 16 gaps under 4 eV, HSE06 with the coupling was 0.2 eV narrower than measured on average, and it can be 1 eV narrower in an ionic crystal.", "Coordinates of k are in the reciprocal axes of the conventional cell."], "caution": "The crystal's structure or ground state is in some doubt; see the notes after the results.", "values": {"band_gap_eV": 2.09, "gap_type": "indirect, but nearly direct", "valence_top_at": "Γ", "conduction_bottom_at": "near k = (0.34, −0.16, 0.13)", "least_direct_gap_eV": 2.11, "least_direct_gap_at": "Γ", "band_gap_with_spin_orbit_eV": 1.82, "least_direct_gap_with_spin_orbit_eV": 1.84}, "structure": {"cell": {"a": 12.541, "c": 15.215}, "sites": [["Y", "18f", 0.0574, 0.275, 0.2001], ["Sc", "3a", 0, 0, 0], ["Sc", "3b", 0, 0, 0.5], ["Te", "18f", 0.0136, 0.2007, 0.3939], ["Te", "18f", 0.0343, 0.1948, 0.8826]], "relaxed_in": "r²SCAN+rVV10", "starting_structure": "a calculated one from the Alexandria database"}, "ground_state": {"method": "r²SCAN+rVV10", "program": "dft", "energy_above_hull_meV_per_atom": 84, "band_gap_eV": 1.63, "band_gap_with_spin_orbit_eV": 1.39, "magnetic_order": "none"}, "notes_on_the_results": {"notes": ["At their nearest, the two edges' k-points lie 0.18 Å⁻¹ apart.", "The remaining notes are on the crystal's structure and ground state.", "The ground state's band edges weren't searched for again with spin–orbit coupling, so its gap with that may be too wide."]}, "run_times": {"this_property": ["HSE06 single point with band energies (20 atoms, 3×3×3 k-mesh, bands at 4 k-points): 43 s on 32 vCPUs (AMD EPYC).", "HSE06 single point with band energies (20 atoms, 2×2×2 k-mesh, bands at 1 k-point): 23 s on 16 vCPUs (AMD EPYC).", "HSE06+SOC single point with band energies (20 atoms, 2×2×2 k-mesh, bands at 1 k-point): 76 s on 32 vCPUs (AMD EPYC).", "Together these used 70 vCPU-minutes."]}}